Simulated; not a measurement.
{"step": "Ni(CH2CHCH2)2* → Ni(CH2CHCH2)* + CH2CHCH2*", "covered_by": "H*, 9 in the cell, or 7.8 a nm²", "face": "NiSi₂(111)", "about": "Part of a network of reactions for the thermal atomic layer deposition of NiSi2 on itself. The slab was cut from the crystal at rev-vdW-DF2's lattice (a = 5.437 Å), and is 10.9 Å thick, with its lowest 50% of atoms held and Si outermost. In rev-vdW-DF2 it had the lowest surface energy of 18 endings of 9 low-index faces that aren't polar, each in its smallest cell, at chemical potentials midway between those of the film's equilibria with its two neighbouring solids. In rev-vdW-DF2's tests of this slab with Cl, CO and an adatom, a finer k-mesh than the energies' moved an energy of adsorption by up to 0.02 eV (2.5%), a wider cell (where the site was the same) by 0.009 eV (1.1%), and more held layers by 0.01 eV (1.2%), where the percentages are of those energies' mean size.", "method": "Plane-wave PAW DFT in our DFT code. rev-vdW-DF2 made the structures and vibrations, from starts that learned potentials proposed, and r²SCAN+rVV10, optB88-vdW and RPBE are single points on those structures. optB88-vdW is close kin to rev-vdW-DF2, so their agreement shows little. RPBE has no dispersion, so it binds large fragments too weakly, to the slab and to each other. A star marks what is adsorbed. Energies are electronic, with no zero-point energy unless they say so. PET-MAD ran with D3 dispersion. The slab is Ni36Si72, with its lowest 54 atoms held, in a cell of 1.15 nm² by 27.5 Å, with a dipole correction. Its k-mesh is 2×2 shifted for structures and 3×3 shifted for energies, which are extrapolated from a Gaussian smearing of 0.2 eV. Each energy had a search for lower electronic states. rev-vdW-DF2's also tested for a magnet, and the other methods have spin only where it found one. In a bond or a structure the slab's atoms are marked (s) and the layer's (l), and z is from the slab's highest atom under the layer alone. Atoms count as bonded within 1.22 times the sum of their covalent radii plus 0.1 Å, and hollows of different stacking aren't told apart. Wavenumbers are with the slab held still, so by the reduced mass the stretch of a bond to one of its atoms is too low, by up to about half where that atom is much the lighter. The layer is held still too, so the stretch of a heavy atom's bond to one of its light atoms can be several times too low. The layer's copies are spectators, and whatever the equation names is added to them. Every structure has that same count, which stay whole on the slab but are arranged anew, and its energy is taken against the layer alone, as its own search arranged it, which needn't be the lowest way. What is added can squeeze the spectators into the rest of a small cell, which can cost more than on a wide face at this coverage. Only a metal atom that is added, bare or in a complex, may bond to spectators, and not if one of its ligands is their like. Any other bond to one counts as another species, and so as another step. Whether such a layer would form, or last at a process's temperature, isn't tested here. Each reactant and product is at its lowest found, in a cell of its own with the whole layer. But Ni(CH2CHCH2)2* was sought by landing the free molecule, so a lower form may lie behind a barrier. A path may pass through such a form, and the values still count from the given one.", "the_layer_alone_in_rev-vdW-DF2": {"copies_by_their_bonds": {"H to 1 Si": 9}}, "search": "The learned potential PET-MAD began 32 scans, tried tops in 64 further arrangements of the spectators, and refined the lowest. DFT tried 3 of its lowest paths, and a lower one may exist. Moves between sites, of the spectators too, are taken to be faster than the step.", "known_errors": ["Against 15 barriers of small molecules on Ru, Rh, Ir and NiAl, derived from measurements (three are those of functionals that match molecular beams, one of them RPBE), the mean absolute error was 0.41 eV (46% of the mean size) in rev-vdW-DF2, 0.50 (55%) in r²SCAN+rVV10, 0.35 (39%) in optB88-vdW and 0.16 (18%) in RPBE. On average rev-vdW-DF2 put the 7 from the gas 0.56 eV (77%) too low, the 5 splittings on the surface 0.29 eV (31%) too low and the 3 recombinations 0.28 eV (22%) too high. In rev-vdW-DF2, 29 differences between them of over 0.2 eV (0.87 on average) were 58% off, and 86% had the right sign. So rev-vdW-DF2 missed our pass mark (0.2 eV and 25%, with differences under 50% off and 85% right in sign). RPBE met it. Trends between faces are barely tested. No measured case had a halogen, a precursor or a large ligand, or was on Mo or a silicide.", "In all 26 whole reactions that were checked against tabulated enthalpies (of metal halides, carbonyls and RuO₄), all four methods put the way from the gaseous precursor to the film too far uphill, by a mean 1.6 to 1.9 eV a molecule (47% to 57% of the mean size). Their spread doesn't show this error, and how it's shared among the steps is unknown.", "That check is of clean faces. Among spectators only two values were checked, water's binding among O on Ru and CO's barrier to burning among O on Rh (with 0.44 of a layer, against the measured 0.5), and the mean absolute error was 0.18 eV (20% of the mean size) in rev-vdW-DF2, 0.33 (37%) in r²SCAN+rVV10, 0.18 (21%) in optB88-vdW and 0.27 (30%) in RPBE. These are too few for a pass.", "A lower arrangement may exist. A fragment that is no step's reactant has seldom had such a start.", "Of 161 random states and tops on covered faces, a search twice as long from another seed found one lower by over 0.1 eV for 29 (18%), by 1.12 eV at most, and only a higher one for 25. It found one for 1 of the 2 that had none.", "In 14 random cases with no spin in the narrower cells, VASP's r²SCAN+rVV10 gave the saddles' heights over their two ends within 0.008 eV of this program's on average (1.0% of their mean size), and 0.04 eV at worst."], "outcome": "The top is a saddle that was converged on DFT's forces, with a negative curvature along its mode. DFT relaxations from its two sides gave the structures before and after it. Those could stop at 0.05 eV/Å, so either may be a shelf and no true minimum.", "top_above_the_reactants_eV": {"covered": {"rev-vdW-DF2": 0.35, "r²SCAN+rVV10": 0.32, "optB88-vdW": 0.37, "RPBE": 0.21, "range": "0.16 eV, 51% of their mean size (0.05 eV without RPBE)"}, "clean": {"rev-vdW-DF2": 0.17, "r²SCAN+rVV10": 0.15, "optB88-vdW": 0.15, "RPBE": 0.08}}, "top_above_the_free_molecule_eV": {"covered": {"rev-vdW-DF2": -1.24, "r²SCAN+rVV10": -1.23, "optB88-vdW": -1.16, "RPBE": 0.25, "range": "1.49 eV, 154% of their mean size (0.08 eV without RPBE)", "signs": "differ, but only by RPBE's"}, "clean": {"rev-vdW-DF2": -2.73, "r²SCAN+rVV10": -3.03, "optB88-vdW": -2.83, "RPBE": -1.44}}, "rise_of_the_top_from_the_clean_face_eV": {"rev-vdW-DF2": 1.49, "r²SCAN+rVV10": 1.8, "optB88-vdW": 1.67, "RPBE": 1.69, "range": "0.31 eV, 19% of their mean size (0.31 eV without RPBE)", "signs": "agree"}, "entrance": "PET-MAD pressed the molecule through the layer onto the slab and lifted it off in several ways, and DFT relaxed only the highest point of the lowest one or two, with the height of its centre held and springs that keep its bonds from stretching far, which can raise it. A point whose layer then moved by over 0.8 Å is passed over, so the easiest way in may be lower. It lay 3.6 Å from the slab, and at -0.31 eV against the free molecule in rev-vdW-DF2. So no clear barrier over the gas was seen, but the potential may hide one further in.", "rates": {"about": "By transition-state theory, at kT/h over the highest in free energy of the top and the two sides, with no tunnelling, diffusion or count of equivalent paths. Where two fragments meet, a constant is per site, and is to be multiplied by both coverages. The adsorbate's atoms vibrate harmonically on a rigid slab, with imaginary modes and those under 50 cm⁻¹ raised to that, which understates the entropy of what is loosely bound. They leave out the layer's own vibrations and the entropy of its arrangements. The products apart have no energy here, so no rise to them is counted.", "°C": [200, 300, 400], "forward": {"rev-vdW-DF2_zero_point_change_to_the_top_eV": -0.01, "rev-vdW-DF2_prefactor_over_the_top_at_300_°C_per_s": "3.0e+13", "log10_rate_constant_per_s": {"rev-vdW-DF2": [9.9, 10.5, 11.0], "r²SCAN+rVV10": [10.1, 10.8, 11.2], "optB88-vdW": [9.7, 10.4, 10.9], "RPBE": [11.3, 11.8, 12.0], "range": [1.6, 1.4, 1.1], "range_without_RPBE": [0.4, 0.4, 0.3]}}, "from_the_gas": {"about": "Of an ideal gas that is trapped at every collision, and then either leaves or takes this step, on 15 sites a nm². It assumes a free way to where the path begins, which may be a ready hole in the layer, so the real chance may be orders of magnitude lower.", "collisions_per_site_and_s_at_10_Pa": [6800.0, 6200.0, 5700.0], "log10_chance_per_collision_if_the_way_in_is_free": {"rev-vdW-DF2": [0.0, 0.0, 0.0], "r²SCAN+rVV10": [0.0, 0.0, 0.0], "optB88-vdW": [0.0, 0.0, 0.0], "RPBE": [-8.4, -7.7, -7.2], "range": [8.4, 7.7, 7.2], "range_without_RPBE": [0.0, 0.0, 0.0]}}}, "in_rev-vdW-DF2": {"apart": {"Ni(CH2CHCH2)2*": "Ni to 1 Ni and 2 Si; C to 1 Si (×2)"}, "along_the_path": {"before": {"eV_against_the_top_on_the_structures_mesh": -0.27, "parting_Ni1–C5_Å": 2.22, "bonded": "Ni to 1 Ni and 2 Si; C to 1 Si (×2)"}, "top": {"eV_against_the_top_on_the_structures_mesh": 0.0, "parting_Ni1–C5_Å": 3.01, "bonded": "Ni to 1 Ni and 2 Si; C to 1 Si (×2)"}, "after": {"eV_against_the_top_on_the_structures_mesh": -0.51, "parting_Ni1–C5_Å": 4.01, "bonded": "Ni to 3 Ni and 4 Si; C to 1 Si (×2)"}}, "at_the_top": {"bonds_to_the_slab_Å": {"Ni1–Si(s)": [2.22, 2.29], "Ni1–Ni(s)": [2.51], "C7–Si(s)": [1.95], "C10–Si(s)": [1.92]}, "own_bonds_Å": {"C2–C5": 1.34, "C5–C7": 1.49, "Ni1–C13": 2.09, "C10–C13": 1.5, "Ni1–C15": 2.03, "C13–C15": 1.4}, "bader_charge_e": -1.21, "bader_charges_e": {"Ni1": 0.05, "C2": -0.07, "C5": -0.03, "C7": -0.58, "C10": -0.6, "C13": -0.09, "C15": -0.13}, "work_function_eV": {"the_layer_alone": 4.84, "with_it": 4.11}, "wavenumbers_cm-1": "65i 42 78 96 108 128 136 163 193 227 236 357 395 412 417 451 539 671 690 700 723 861 875 878 907 925 967 1007 1013 1089 1101 1156 1178 1229 1285 1360 1382 1388 1413 1487 1605 2928 2935 2979 2989 3019 3037 3037 3038 3099 3127", "to_the_nearest_spectators_Å": ["H4–H(l) 2.57", "C10–H(l) 2.73", "H12–H(l) 2.74"], "structure_Å": "Ni1 0.00 0.00 1.31; C2 -1.11 -2.07 3.19; H3 -0.35 -1.58 3.79; H4 -0.97 -3.13 2.98; C5 -2.21 -1.42 2.76; H6 -2.34 -0.36 2.98; C7 -3.30 -2.06 1.97; H8 -3.35 -3.15 2.16; H9 -4.28 -1.62 2.21; C10 2.64 1.39 1.95; H11 2.59 2.44 2.26; H12 3.64 1.00 2.23; C13 1.56 0.57 2.58; H14 1.86 -0.40 2.98; C15 0.33 1.12 2.96; H16 0.15 2.19 2.82; H17 -0.29 0.63 3.72; Ni(s) -1.18 -0.78 -0.77; Si(s) 0.75 -1.80 0.11; Si(s) -1.17 1.41 0.05; Si(s) -3.13 -1.90 0.03; Si(s) 2.61 1.39 0.02; H(l) -1.25 -5.19 1.48; H(l) 4.91 2.32 0.75; H(l) 4.60 -1.47 1.56"}}, "run_times": ["a search for a fragment's layers with the learned potential PET-MAD (135 atoms): 2,853 s on 16 vCPUs (AMD EPYC).", "anneals by molecular dynamics, and relaxations with a learned potential, and not DFT (117 atoms): 87 s on one shared H100.", "relaxations with a learned potential, and not DFT (117 atoms): 1 s on one shared H100.", "rev-vdW-DF2 relaxation of a slab in our DFT code, 4 runs (117 atoms): 74 to 86 s each on 16 vCPUs (AMD EPYC).", "rev-vdW-DF2 single point on a slab in our DFT code, with a search for lower electronic states, 4 runs (117 to 134 atoms): 33 to 523 s each on 16 vCPUs (AMD EPYC, Intel Xeon).", "a search for a fragment's poses with the learned potential PET-MAD (125 atoms): 778 s on 16 vCPUs (AMD EPYC).", "a search for a step's saddles with the learned potential PET-MAD, 2 runs (125 to 134 atoms): 1,961 to 2,966 s each on 16 vCPUs (AMD EPYC, Intel Xeon).", "a search for a fragment's poses among spectators with the learned potential PET-MAD (134 atoms): 1,618 s on 16 vCPUs (Intel Xeon).", "rev-vdW-DF2 search for a saddle and its ends in our DFT code, with the learned potential PET-MAD choosing the steps (134 atoms): 2,092 s on 16 vCPUs (Intel Xeon).", "r²SCAN+rVV10 single point on a slab in our DFT code, with a search for lower electronic states, 2 runs (117 to 134 atoms): 343 to 357 s each on 16 vCPUs (Intel Xeon).", "optB88-vdW single point on a slab in our DFT code, with a search for lower electronic states, 2 runs (117 to 134 atoms): 132 to 199 s each on 16 vCPUs (Intel Xeon).", "RPBE single point on a slab in our DFT code, with a search for lower electronic states, 2 runs (117 to 134 atoms): 34 to 72 s each on 16 vCPUs (AMD EPYC, Intel Xeon).", "rev-vdW-DF2 force constants of an adsorbate by finite differences in our DFT code, 3 runs (134 atoms): 869 to 1,182 s each on 16 vCPUs (Intel Xeon)."]}